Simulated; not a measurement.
{"formula": "Mn2CuAl", "space_group": "P4mm", "property": "magnetic ground state among collinear orders", "method": {"name": "r²SCAN", "program": "dft", "known_error": "On metals of V to Ni other than oxides and halides in our tests, it told rightly whether a magnet has a net moment or is an antiferromagnet in 82 of 96, made strong magnets' net moments 14% too large on average, and gave moments to 13 of 22 that have no magnetic order. Its competing phases and elements may have used any of our builds. Put on one zero, their energies agreed within 0.13 meV per atom in nine of ten, but about one magnetic run in fifty ended in another state."}, "notes": ["The moments are spins alone, and a site's is that within a sphere whose radius is about 0.4 of its atom's shortest bond.", "A label such as Mn1 counts that element's sites, in the structure's order.", "Moments that are too large can reverse the polarisation's sign, as they do in iron.", "In our tests r²SCAN made most magnetic metals' net moments too large, a few by over half. A weak moment can be several times too large, and even a large one may not be real.", "r²SCAN's large moments on Mn made several metals' volumes over 5% too large in our tests."], "caution": "Some of these results are doubtful; see the notes after them.", "values": {"magnetic_order": "ferrimagnetic", "kind_of_order_is_decided_in_this_method": true, "net_moment_μB_per_formula_unit": 0.5, "magnetisation_T": 0.11, "site_moments_μB": {"Mn1": -3.29, "Mn2": 3.67, "Cu": 0.05, "Al": 0.05}, "spin_polarisation_at_fermi_level_percent": -14, "list_of_orders": [{"order": "the ground state's order (spins opposed in all of the Mn1–Mn2 pairs at 2.58 Å, none of the Mn1–Mn1 pairs at 2.99 Å and all of the Mn1–Mn2 pairs at 5.02 Å)", "energy_meV_per_magnetic_atom": 0}, {"order": "spins opposed in all of the Mn1–Mn2 pairs at 2.58 Å, none of the Mn1–Mn1 pairs at 2.99 Å and none of the Mn1–Mn2 pairs at 5.02 Å", "energy_meV_per_magnetic_atom": 65}, {"order": "spins opposed in none of the Mn1–Mn2 pairs at 2.58 Å, none of the Mn1–Mn1 pairs at 2.99 Å and all of the Mn1–Mn2 pairs at 5.02 Å", "energy_meV_per_magnetic_atom": 137}]}, "structure": {"cell": {"a": 2.991, "c": 6.017}, "sites": [["Mn", "1a", 0, 0, 0], ["Mn", "1b", 0.5, 0.5, 0.2436], ["Cu", "1a", 0, 0, 0.4899], ["Al", "1b", 0.5, 0.5, 0.7299]], "relaxed_in": "r²SCAN", "starting_structure": "a calculated one from the Alexandria database"}, "ground_state": {"method": "r²SCAN", "program": "dft", "energy_above_hull_meV_per_atom": 67}, "notes_on_the_results": {"notes": ["By their coarse meshes of k-points, the list's energies can be several meV off.", "The polarisation is averaged over about 0.1 eV, and is negative since it favours the minority spin.", "Spins are opposed in all of the Mn1–Mn2 pairs at 2.57 Å and in none of the Mn1–Mn1 pairs at 2.99 Å.", "This is the lowest state found from ten collinear starts. The list's distances and energies, per Mn, are from rougher runs with fewer k-points, on the structure relaxed from parallel spins. Some spins of a parallel start turned over by themselves, so there is no relaxed parallel state to compare with. The list leaves out further states, from +139 up."]}}